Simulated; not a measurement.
{"formula": "Hf3PdPt2In2Al", "space_group": "Amm2", "property": "orbital make-up of the electronic states", "method": {"name": "r²SCAN, with Löwdin's projections of the states", "program": "our DFT code", "known_error": "In our tests on 61 crystals, our DFT code and VASP agreed within 0.05 eV on a centre and 1 point on a share nine times in ten, but another choice of orbitals often changes a share by 10 to 60% of itself, and typically moves a centre by 0.1 eV, or by 0.3 for an early metal's d and 0.7 for a metal's p."}, "notes": ["Our DFT code projects the states on free atoms' orbitals, made orthogonal by Löwdin's method, and our own script averages over energy, so counts and shares are approximate.", "A shell's centre is the mean energy of the middle 80% of its filled states, over all its element's atoms, and its marks are the means around their 10% and 90% points. Its count includes its share of the bonds, so a formally empty shell has one too.", "Energies are from the Fermi level, and states are counted down to −12 eV, or −17 for Hf 5d, In 5s, In 5p and Al 3p. A shell may have gaps between its marks, so its centre is a mean and needn't be a level. Weight in a distant band can pull a mark far out, and the centre too.", "Densities of states are of both spins, and are converged to about 5%, except beside narrow peaks and in dips. Those at the Fermi level are averaged over about 0.1 eV, so beside a steep edge they take in its tail.", "The rest of the states lies in shells that aren't named, such as most elements' outer s, or in no orbital, as between the atoms. Most metals' empty p shells aren't projected on, so their neighbours' counts and shares take in part of that weight.", "These states are calculated without spin–orbit coupling, which would split Hf 5d, In 5p and Pt 5d."], "structure": {"cell": {"a": 3.585, "b": 12.806, "c": 7.277}, "sites": [["Hf", "2a", 0, 0, 0], ["Hf", "4d", 0, 0.1968, 0.3812], ["Pd", "2a", 0, 0, 0.5664], ["Pt", "4e", 0.5, 0.1611, 0.0997], ["In", "4e", 0.5, 0.1313, 0.7201], ["Al", "2b", 0.5, 0, 0.326]], "relaxed_in": "r²SCAN", "starting_structure": "a calculated one from the Open Quantum Materials Database"}, "values": {"filled_shells": {"Hf 5d": {"electrons_per_atom": 2.9, "centre_eV": -3.0, "lower_mark_eV": -6.2, "upper_mark_eV": -0.6}, "Pd 4d": {"electrons_per_atom": 9.2, "centre_eV": -4.34, "lower_mark_eV": -5.6, "upper_mark_eV": -2.9}, "Pt 5d": {"electrons_per_atom": 8.8, "centre_eV": -4.39, "lower_mark_eV": -5.5, "upper_mark_eV": -2.8}, "In 5s": {"electrons_per_atom": 1.1, "centre_eV": -6.72, "lower_mark_eV": -9.1, "upper_mark_eV": -2.4}, "In 5p": {"electrons_per_atom": 2.5, "centre_eV": -3.39, "lower_mark_eV": -7.1, "upper_mark_eV": -0.8}, "Al 3p": {"electrons_per_atom": 2.3, "centre_eV": -3.66, "lower_mark_eV": -7.0, "upper_mark_eV": -0.9}}, "states_at_the_fermi_level_per_eV_per_atom": 0.22, "mean_states_per_eV_per_atom_in_ranges_from_the_fermi_level": {"−1.5 to 0 eV": 0.47, "−0.3 to 0 eV": 0.21, "0 to 0.3 eV": 0.28, "0 to 1.5 eV": 0.63}, "shares_at_the_fermi_level_percent": {"Hf 5d": 53, "Pt 5d": 13, "In 5p": 11, "Al 3p": 5, "Pd 4d": 3, "In 5s": 2, "the rest": 13}, "states_at_the_fermi_level_per_eV_per_atom_of_its_element": {"Hf 5d": 0.36, "Pd 4d": 0.07, "Pt 5d": 0.13, "In 5s": 0.018, "In 5p": 0.11, "Al 3p": 0.097}}, "ground_state": {"method": "r²SCAN", "program": "our DFT code", "energy_above_hull_meV_per_atom": 1, "magnetic_order": "none"}, "notes_on_the_results": {"notes": ["Within 1.5 eV of the Fermi level the density of states, per eV and atom and averaged over about 0.1 eV, is highest (1.06) at +0.90 eV. Within 1.5 eV of the Fermi level it is lowest (0.21) at −0.15 eV."]}, "run_times": {"this_property": ["Our DFT code, r²SCAN single point with density of states (9 atoms, 360 k-points, 2,178-point k-mesh for the density of states): 62 s on 16 vCPUs (AMD EPYC)."]}}